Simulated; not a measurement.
{"formula": "BaBeF4", "space_group": "Pnma", "property": "surface energy and band edges", "of": {"face": "(2 1 0)", "termination": "F, with F at 0.49 Å and BaBeF at 1.13 Å beneath it as cut"}, "method": {"name": "r²SCAN on a slab, with HSE06 for the band edges that are marked so", "program": "dft", "known_error": "In our tests on ten faces, ionisation energies were on average 0.4 eV off in HSE06 and 0.8 in r²SCAN, and up to 1.1 and 1.7 too low (MgO), and seven faces' affinities 0.3 and 0.4 eV off on average, and up to 0.9 and 1.2; the surface energy is untested."}, "notes": ["The band edges are the crystal's own, and leave out the face's states in the gap.", "The cut parts a slightly buckled plane of atoms, and a face that ends in the whole plane can have very different values.", "The cut breaks 20.6 Ba–F (2.68 to 3.12 Å) bonds per nm², for the two new faces together.", "The slab is bare and stoichiometric. A learned potential (PET-OMat) chose its cut and starting positions, from which r²SCAN relaxed it, with its middle held. A reconstruction may have been missed.", "The remaining notes are on the crystal's structure and ground state.", "The gap of a halide in r²SCAN is typically 25 to 35% too narrow, by our tests."], "caution": "Some of these results are doubtful; see the notes after them.", "values": {"surface_energy_J_per_m2": 0.42, "ionisation_energy_eV": 9.48, "electron_affinity_eV": 0.78, "ionisation_energy_hse06_eV": 10.59, "electron_affinity_hse06_eV": 0.54, "gap_at_face_eV": 7.79, "filled_surface_states_above_valence_top_eV": 0.72, "empty_surface_states_below_conduction_bottom_eV": 0.19, "tensile_surface_stress_averaged_over_directions_N_per_m": 0.9, "outer_atoms_move_out_from_slab_middle_A": {"F": 0.03}}, "structure": {"cell": {"a": 8.874, "b": 5.261, "c": 7.042}, "sites": [["Ba", "4c", 0.1874, 0.25, 0.1544], ["Be", "4c", 0.0539, 0.25, 0.6937], ["F", "4c", 0.1738, 0.25, 0.5361], ["F", "4c", 0.389, 0.25, 0.8715], ["F", "8d", 0.08, 0.0121, 0.8211]], "relaxed_in": "r²SCAN", "starting_structure": "a measured one from the Crystallography Open Database", "slab": {"atoms": 144, "thickness_A": 20.4, "surface_cell": {"a": 7.04, "b": 13.76, "gamma": 90.0}}}, "ground_state": {"method": "r²SCAN", "program": "dft", "energy_above_hull_meV_per_atom": 0, "magnetic_order": "none"}, "notes_on_the_results": {"notes": ["The lowest of the face's empty states lies only 0.98 eV under the vacuum level, and so may reach well outside the face.", "The gap is wider than any in our tests, so the band edges may be off by more than in those."]}, "run_times": {"this_property": ["The learned potential PET-OMat, first guess at the structure, which DFT may not use (24 atoms): 9 s on 4 vCPUs (Intel Xeon).", "The learned potential PET-OMat, screening and relaxations of candidate slabs, 3 runs (at most 128 atoms): from 1.8 min (1 face) to 13 min (13 faces) on 16 vCPUs, summing to 19 min.", "r²SCAN relaxation in a fixed cell, 5 runs (cell with vacuum): from 29 s (48 atoms, 12 k-points, 6 steps) to 1.7 min (144 atoms, 6 k-points, 6 steps) on 16 vCPUs, summing to 4.3 min.", "r²SCAN relaxation in a fixed cell (48 atoms, 8 k-points, cell with vacuum, 8 steps): 69 s on 4 vCPUs (AMD EPYC).", "r²SCAN single point, 7 runs: from 9 s (24 atoms, 48 k-points) to 91 s (96 atoms, 6 k-points, cell with vacuum) on 4 vCPUs, summing to 4.6 min.", "r²SCAN single point, 5 runs (cell with vacuum): from 16 s (96 atoms, 2 k-points) to 58 s (144 atoms, 6 k-points) on 16 vCPUs (AMD EPYC), summing to 2.2 min.", "r²SCAN single point with band energies, 3 runs (cell with vacuum): from 71 s (72 atoms, 12 k-points, bands at 22 k-points) to 2.5 min (144 atoms, 6 k-points, bands at 14 k-points) on 16 vCPUs, summing to 5.2 min.", "r²SCAN single point with band energies (24 atoms, 24 k-points, bands at 1 k-point): 13 s on 4 vCPUs (AMD EPYC).", "HSE06 single point, 4 runs: from 19 s (24 atoms, 24 k-points) to 80 s (96 atoms, 2 k-points, cell with vacuum) on 16 vCPUs (AMD EPYC), summing to 3.3 min.", "Together these used 9.4 vCPU-hours.", "These runs were for 3 cuts of its faces together."]}}